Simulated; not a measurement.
{"formula": "La4PdTe3", "space_group": "Cmmm", "property": "band gap", "method": {"name": "HSE06, without phonons or spin–orbit coupling", "program": "dft", "known_error": "In our tests HSE06 closed several narrow gaps, of up to 0.3 eV, and an optical one of 0.75 eV. A zero can also be false where the real crystal has a lower symmetry."}, "notes": ["The calculation keeps the crystal's symmetry, so it could miss a gap that needs orbitals or charges to order, or atoms to pair."], "structure": {"cell": {"a": 9.171, "b": 12.908, "c": 4.396}, "sites": [["La", "4g", 0.2781, 0, 0], ["La", "4j", 0, 0.2528, 0.5], ["Pd", "2c", 0.5, 0, 0.5], ["Te", "2d", 0, 0, 0.5], ["Te", "4e", 0.25, 0.25, 0]], "relaxed_in": "r²SCAN+rVV10", "starting_structure": "a guess, made by putting other elements into a known structure and scaling its cell"}, "values": {"band_gap_eV": 0.0, "band_gap_with_spin_orbit_eV": null}, "ground_state": {"method": "r²SCAN+rVV10", "program": "dft", "energy_above_hull_meV_per_atom": 50, "band_gap_eV": 0.0, "band_gap_with_spin_orbit_eV": 0.0, "magnetic_order": "none"}, "notes_on_the_results": {"notes": ["HSE06 with spin–orbit coupling wasn't run, since so plain a metal would have no gap with it either."]}, "run_times": {"this_property": ["HSE06 single point with band energies (8 atoms, 54 k-points, bands at 13 k-points): 26 s on 16 vCPUs (AMD EPYC).", "HSE06 single point (8 atoms, 54 k-points): 18 s on 16 vCPUs (AMD EPYC).", "Together these used 12 vCPU-minutes."]}}